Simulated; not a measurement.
{"formula": "MgIBr", "space_group": "C2/m", "property": "band gap", "method": {"name": "HSE06, without phonons or spin–orbit coupling, but for the values that name the coupling", "program": "dft"}, "notes": ["The change that spin–orbit coupling makes to the gap is from HSE06 made self-consistent with it.", "Coordinates of k are in the reciprocal axes of the conventional cell."], "caution": "The crystal's structure or ground state is in some doubt; see the notes after the results.", "structure": {"cell": {"a": 14.616, "b": 4.017, "c": 6.878, "beta": 114.5}, "sites": [["Mg", "4i", 0.2498, 0, 0.2416], ["I", "4i", 0.3792, 0, 0.6953], ["Br", "4i", 0.1413, 0, 0.819]], "relaxed_in": "r²SCAN+rVV10", "starting_structure": "a calculated one from the Alexandria database"}, "values": {"band_gap_eV": 4.7, "gap_type": "indirect", "valence_top_at": "zone-boundary point k = (1, 0, 0)", "conduction_bottom_at": "Γ", "least_direct_gap_eV": 4.73, "least_direct_gap_at": "Γ", "band_gap_with_spin_orbit_eV": 4.45, "gap_type_with_spin_orbit": "direct, or nearly so", "least_direct_gap_with_spin_orbit_eV": 4.45}, "ground_state": {"method": "r²SCAN+rVV10", "program": "dft", "energy_above_hull_meV_per_atom": 10, "band_gap_eV": 4.38, "band_gap_with_spin_orbit_eV": 4.15, "magnetic_order": "none"}, "notes_on_the_results": {"notes": ["The remaining notes are on the crystal's structure and ground state.", "Learned potentials relaxed some other structures of this formula and put them higher, and DFT didn't calculate them, so one may still be lower."], "on_the_method": {"known_error": "In our tests on ten ionic halides to which it gave 4 to 6 eV, HSE06 was 1.1 to 2.6 eV narrower than the measured band gap."}}, "run_times": {"this_property": ["HSE06 single point with band energies, 2 runs (6 atoms): 10 s (30 k-points, bands at 1 k-point) and 11 s (36 k-points, bands at 3 k-points) on 16 vCPUs (Intel Xeon).", "HSE06+SOC single point with band energies (6 atoms, 30 k-points, bands at 1 k-point): 38 s on 16 vCPUs (Intel Xeon).", "Together these used 16 vCPU-minutes."]}}